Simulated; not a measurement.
{"formula": "YMg5", "space_group": "P4/mmm", "property": "a calculation that gave no result", "of": {"calculation": "magnetocrystalline anisotropy", "settings": {"functional": "r2SCAN", "self-consistent": false}}, "method": {"name": "magnetocrystalline anisotropy, for the crystal as relaxed in r²SCAN", "program": "dft"}, "caution": "The crystal's structure or ground state is in some doubt; see the notes after the results.", "structure": {"cell": {"a": 3.528, "c": 11.647}, "sites": [["Y", "1a", 0, 0, 0], ["Mg", "1d", 0.5, 0.5, 0.5], ["Mg", "2g", 0, 0, 0.3417], ["Mg", "2h", 0.5, 0.5, 0.1887]], "relaxed_in": "r²SCAN", "starting_structure": "a calculated one from the Alexandria database"}, "ground_state": {"method": "r²SCAN", "program": "dft", "energy_above_hull_meV_per_atom": 25, "magnetic_order": "antiferromagnetic", "kind_of_order_is_decided_in_this_method": false}, "notes_on_the_results": {"notes": ["The anisotropy is not settled, since the spins' response to spin–orbit coupling could not be solved.", "The remaining notes are on the crystal's structure and ground state.", "The magnetic order is undecided, since the lowest states are too close to rank with confidence. DFT often gives a metal weak moments that the real one lacks, so this one's may not be real."]}, "run_times": {"this_calculation": ["r²SCAN single point with force-theorem magnetic anisotropy, stopped by an error (12 atoms, 162 k-points, spin-polarised): 26 s on 16 vCPUs (AMD EPYC)."]}}